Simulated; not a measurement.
{"formula": "K2Ce2SnSe6", "space_group": "C2/m", "property": "effective masses", "method": {"name": "r²SCAN+rVV10 without spin–orbit coupling or phonons, as the bare bands' conductivity masses, averaged over each edge's carriers at 300 K", "program": "The DFT code and BoltzTraP2 26.3.1"}, "notes": ["A carrier's mass is the harmonic mean over directions.", "The distance to the next band is the least at one k-point, among the states within 0.1 eV of the edge.", "A density-of-states mass gives the effective density of states at 300 K, and can lie under the conductivity mass where a band isn't parabolic.", "Spin–orbit coupling on its heavy atoms can change the masses markedly.", "Values are capped at 50 mₑ. A heavier mass is only rough, and the interpolation's noise can make it far too light.", "Coordinates of k are in the reciprocal axes of the conventional cell.", "The remaining notes are on the crystal's structure and ground state.", "r²SCAN leaves the 4f electron of trivalent Ce at the Fermi level, which can make an insulator a metal. A partly filled 4f shell has several states in r²SCAN, and a calculation can end in one that is up to 0.1 eV per atom above the lowest."], "caution": "Some of these results are doubtful; see the notes after them.", "structure": {"cell": {"a": 7.361, "b": 12.771, "c": 7.887, "beta": 107.21}, "sites": [["K", "4g", 0, 0.1613, 0], ["Ce", "4h", 0, 0.3341, 0.5], ["Sn", "2c", 0, 0, 0.5], ["Se", "4i", 0.2788, 0, 0.2948], ["Se", "8j", 0.2365, 0.173, 0.7037]], "relaxed_in": "r²SCAN+rVV10", "starting_structure": "a calculated one from the Alexandria database"}, "values": {"electron_mass_mₑ": "over 50", "electron_masses_by_direction_mₑ": {"along a": "over 50", "along b": "over 50", "normal to the ab plane": "over 50"}, "electron_density_of_states_mass_mₑ": 28, "effective_density_of_conduction_states_at_300_K_per_cm3": 3.7e+21, "conduction_bottom_at": "zone-boundary point k = (0, 0, 0.5)", "distance_to_the_next_conduction_band_eV": 0.0, "hole_mass_mₑ": 5.5, "hole_masses_by_direction_mₑ": {"along a": 3.4, "along b": 4.3, "normal to the ab plane": "over 50"}, "hole_density_of_states_mass_mₑ": 8.2, "effective_density_of_valence_states_at_300_K_per_cm3": 5.9e+20, "valence_top_at": "zone-boundary point k = (0, 0, 0.5)", "distance_to_the_next_valence_band_eV": 0.86}, "ground_state": {"method": "r²SCAN+rVV10", "program": "dft", "energy_above_hull_meV_per_atom": 75, "magnetic_order": "none"}, "notes_on_the_results": {"notes": ["Electrons, whose edge lies at the zone-boundary point k = (0, 0, 0.5): 78 mₑ along a, 81 along b and 6500 normal to the ab plane, with a harmonic mean of 120. Their density-of-states mass, with all bands and valleys, is 28.0 mₑ. At the edge's own wavevector, the next band lies 0.06 eV higher. Among the states within 0.1 eV of the edge, that vertical distance falls to zero.", "Holes, whose edge lies at the zone-boundary point k = (0, 0, 0.5): 3.35 mₑ along a, 4.26 along b and 93 normal to the ab plane, with a harmonic mean of 5.52. Their density-of-states mass, with all bands and valleys, is 8.24 mₑ. At the edge's own wavevector, the next band lies 0.99 eV lower. Among the states within 0.1 eV of the edge, that vertical distance falls to about 0.86 eV.", "The gap of these bands, 0.48 eV, is well under HSE06's with spin–orbit coupling, 0.98, so their edges may be other states than the real ones, or have other shapes.", "The conduction band may be cerium's 4f, which r²SCAN misplaces.", "The remaining notes are on the crystal's structure and ground state.", "In r²SCAN+rVV10, a gap as narrow as this crystal's is often half the real one, or less.", "Its Ce comes out tetravalent, with no moment, which is doubtful in a compound without N, O, F or Cl: in our tests Ce was trivalent in all 30 such compounds that had a gap and a measured structure, though most of their formulas ask for that. So the real crystal, if it exists, may have moments on Ce, and then a narrower gap or none, whatever the method's usual error."], "on_the_method": {"known_error": "We have no test on bands as narrow as its electrons' and holes', whose masses depend strongly on the functional, and whose real carriers often hop as small polarons."}}, "run_times": {"this_property": ["r²SCAN+rVV10 single point with band energies, 4 runs (11 atoms, 80 k-points): from 21 s (bands at 53 k-points) to 43 s (bands at 320 k-points) on 16 vCPUs (Intel Xeon), summing to 2.2 min.", "r²SCAN+rVV10 single point with band energies (11 atoms, 80 k-points, bands at 1 k-point): 39 s on 4 vCPUs (Intel Xeon).", "BoltzTraP2, band interpolation and Boltzmann transport (11 atoms, 14 bands, 310 irreducible k-points): 8 s on 4 vCPUs (AMD EPYC).", "Together these used 39 vCPU-minutes."]}}